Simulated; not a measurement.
{"formula": "MgTa2O6", "space_group": "P4_2/mnm", "property": "point defect", "of": {"defect": "O vacancy", "site": ["O", "8j", 0.2977, 0.2977, 0.3244]}, "method": {"name": "DD-RSH-CAM supercell at one k-point, with the atoms held where r²SCAN left them after a search in PBEsol, and corrected for its size", "program": "VASP 6.6.1, with our DFT code for the band gap and the permittivities, and pydefect 0.10.1 for the correction", "known_error": "Seven anion vacancies' levels were 0.2 eV from measured ones on average."}, "notes": ["VASP then ran DD-RSH-CAM on four of the defect's structures and on the perfect cell, with the atoms held. Those are the states that were stable in r²SCAN or might become so, and the hybrid hasn't tested any other charge. The valence-band top is the perfect cell's highest level, moved by r²SCAN's step from its k-point to the true top, and the gap of 5.6 eV is DD-RSH-CAM's by our DFT code. These values leave out spin–orbit coupling, which hardly changes the ground state's gap. DD-RSH-CAM's share of exact exchange falls from 100% at short range to 21% at long range, which is the inverse of the crystal's electronic permittivity, and is half way between at 0.3 Å. Where a band edge is made of d levels whose shell isn't full, DD-RSH-CAM's gap can be far too wide: by 1 to 3 eV in the monoxides from MnO to NiO (Liu et al., 2020, J. Phys.: Condens. Matter 32, 015502). In our tests it is 0.7 eV too wide in TiO₂, whose shell is empty, and in LiCoO₂, whose cobalt has no moment, it is 6.5 eV where HSE06 gives 4.2.", "The remaining notes are on the crystal's structure and ground state.", "A real form can lie above another if it is made at high pressure or temperature. DFT can also misrank two forms, as r²SCAN puts rutile above anatase, and hcp Co above bcc.", "In a wide-gap oxide of Ti, V, Nb, Ta, Mo or W, the gap in r²SCAN is typically 0 to 15% below the measured edge of absorption, by our tests."], "caution": "Some of these results are doubtful; see the notes after them.", "values": {"host_band_gap_eV": 5.56, "stable_charges": [2, 1, 0], "further_charges_may_be_stable": true, "transition_levels": [{"charges": "+2/+1", "above_valence_band_eV": 4.55, "below_conduction_band_eV": 1.0}, {"charges": "+1/0", "above_valence_band_eV": 4.85, "below_conduction_band_eV": 0.7}]}, "structure": {"cell": {"a": 4.724, "c": 9.191}, "sites": [["Mg", "2a", 0, 0, 0], ["Ta", "4e", 0, 0, 0.3322], ["O", "4f", 0.3106, 0.3106, 0], ["O", "8j", 0.2977, 0.2977, 0.3244]], "relaxed_in": "r²SCAN", "starting_structure": "a measured one from the Crystallography Open Database"}, "ground_state": {"method": "r²SCAN", "program": "our DFT code", "energy_above_hull_meV_per_atom": 6, "magnetic_order": "none"}, "notes_on_the_results": {"notes": ["Charges from +2 to 0 were calculated, in a supercell of 90 atoms whose images lie 10.3 Å apart. There, at one mean-value k-point, away from Γ, VASP relaxed seven defect structures with PBEsol, and then, with r²SCAN, the best at each charge that the defect held. A relaxation stops, often at its first step in the second functional, once it is predicted to gain under 4 meV more in the first or 8 meV in the second, and that gain is counted. One that runs out of steps may have up to 50 meV left. The size correction (after Kumagai and Oba) uses a static permittivity of 31 to 32 by axis. Of two sites it is on the one that is lowest at a charge of +2, by 0.04 eV in PBEsol. Its other charges were started only there, and on another site its levels may differ.", "As the Fermi level rises through the gap, the defect's charge goes from +2 to +1, then 0. (+2/+1) lies 4.55 eV above the valence-band top and 1.00 eV below the conduction-band bottom. (+1/0) lies 4.85 eV above the valence-band top and 0.70 eV below the conduction-band bottom. No negative state was found to be stable in the gap.", "Counting from the valence-band top, the study from r²SCAN's energies, in HSE06's gap of 4.4 eV, has (+2/+1) at 3.60 eV; (+1/0) unsettled at 4.02 eV. That puts (+2/+1) 0.81 eV below HSE06's conduction-band bottom. That study's energy at a charge of +1 isn't plain r²SCAN's, whose self-interaction tends to spread a carrier. The trapped electron's energy is taken from its orbital, as calculated in the same structure without that carrier.", "At a charge of +2, its 2 nearest Ta (at first 1.98 Å away) move about 0.35 Å outwards, and its nearest Mg (at first 2.11 Å away) moves about 0.25 Å outwards. At a charge of +1, with one unpaired electron and 71% of the atoms' spin on one Ta, its 2 nearest Ta (at first 1.98 Å away) move about 0.3 Å outwards, and its nearest Mg (at first 2.11 Å away) moves about 0.2 Å outwards. At a charge of 0, its 2 nearest Ta (at first 1.98 Å away) move about 0.05 Å inwards, and its nearest Mg (at first 2.11 Å away) moves about 0.05 Å outwards.", "With self-interaction taken out, the study in r²SCAN traps an electron 0.81 eV from the conduction-band bottom, at a charge of +1. Methods can differ by half an eV or more on such a carrier, even on one structure.", "No run was made at a negative charge, since the search stops where PBEsol shows no level of the defect's own for more electrons, so such a state isn't ruled out.", "The remaining notes are on the crystal's structure and ground state.", "The crystal lies 6 meV per atom above another structure of this formula, one built by analogy with a form of CdTa₂O₆, in space group Pbcn."]}, "run_times": {"this_property": ["Our DFT code, r²SCAN DFPT permittivity and Born charges with their ground state (18 atoms, 75 k-points, further k-points of its own for the field's response): 29 s on 4 vCPUs (Intel Xeon 6975P-C).", "Our DFT code, RPA@r²SCAN dielectric matrix at one q-point with its ground state (18 atoms, 4 k-points, 856 empty bands, 150 eV screening cutoff): 18 s on 16 vCPUs (AMD EPYC).", "Our DFT code, DD-RSH-CAM single point (18 atoms, 32 k-points): 27 s on 16 vCPUs (AMD EPYC).", "Our DFT code, DD-RSH-CAM's screened stand-in single point with band energies (18 atoms, 32 k-points, bands at 1 k-point): 32 s on 16 vCPUs (AMD EPYC).", "Our DFT code, r²SCAN single point (18 atoms, 75 k-points): 5 s on 4 vCPUs (Intel Xeon 6975P-C).", "Our DFT code, HSE06 single point with band energies (18 atoms, 32 k-points, bands at 1 k-point): 23 s on 16 vCPUs (AMD EPYC).", "Our DFT code, r²SCAN single point with band energies (18 atoms, 108 k-points, bands at 4 k-points): 11 s on 4 vCPUs (AMD EPYC).", "Our DFT code, r²SCAN DFPT Γ-point phonons, permittivity and Born charges with their ground state (18 atoms, 75 k-points, further k-points of its own for the field's response): 22 s on 16 vCPUs (AMD EPYC).", "pydefect, finite-size charge corrections, 14 runs: 2 to 5 s each on 4 vCPUs (AMD EPYC), summing to 37 s.", "Its runs, timed or not, include those on the perfect crystal, and the semilocal search for the defect's structures."]}}